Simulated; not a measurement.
{"formula": "Ti5MnIr4", "space_group": "P4/mmm", "property": "optical response and colour of a metal", "method": {"name": "r²SCAN", "program": "dft", "known_error": "In our tests on 21 metals, its reflectance near 633 nm missed the measured one by 4 percentage points in the median, but by 19 to 28 in copper, TiN and AuAl₂, and in an earlier test by 38 in VN."}, "notes": ["The spectrum is that of independent particles, without local fields or spin–orbit coupling. The free electrons' damping isn't calculated, but taken as 0.1 eV. The transitions between bands are smeared by 0.1 eV, and their lifetimes, which would smooth peaks and dips, are left out.", "A reflectance is a flat surface's at normal incidence, and the colour is that of its mirror reflection in daylight. They and ε are means over polarisations. The film is free-standing and has that mean ε, and the sunlight is AM1.5G. The sphere is far smaller than the wavelength, and a value for a range is a mean over photon energy. The dip is the lowest clear local minimum from 390 to 750 nm, and its place is only rough.", "The lowest plasmon is taken as the first energy at which ε₁ rises through zero with an ε₂ under 2, or under 5 if that zero is sharp. The strongest peak of energy loss can lie far higher. Over 8 eV ε₁ often grazes zero, so the plasmon can be many eV wide, and another zero could have counted. Its energy hasn't been tested against measurement."], "values": {"unscreened_plasma_energy_of_free_electrons_eV": 3.52, "least_unscreened_plasma_energy_over_polarisations_eV": 2.4, "polarisation_of_plasmon_and_onset": "across c", "lowest_plasmon_eV": 12.9, "interband_onset_eV": null, "reflectance_percent": {"450 nm": 54, "550 nm": 56, "633 nm": 55, "650 nm": 54}, "permittivity_at_633_nm": {"ε1": 14, "ε2": 29}, "dip_in_reflectance": {"wavelength_nm": 720, "reflectance_percent": 53}, "interband_ε2": {"0.5 eV": 67, "0.75 eV": 54, "1 eV": 31, "1.25 eV": 27, "1.5 eV": 28, "2 eV": 30, "3 eV": 23, "5 eV": 15}, "colour_CIELAB": {"L*": 79, "a*": -2, "b*": 1, "C*": 2}, "sunlight_absorbed_by_an_opaque_piece_percent": 42, "daylight_through_a_10_nm_film_percent": 14, "width_of_hyperbolic_range_eV": 0.0, "absorption_of_a_small_sphere_in_water_um2_per_um3": {"400 to 700 nm": 8.7, "700 to 1350 nm": 4.0}, "mean_interband_ε2_from_800_to_2500_nm": 41}, "structure": {"cell": {"a": 2.971, "c": 16.401}, "sites": [["Ti", "1a", 0, 0, 0], ["Ti", "2g", 0, 0, 0.2093], ["Ti", "2g", 0, 0, 0.4128], ["Mn", "1d", 0.5, 0.5, 0.5], ["Ir", "2h", 0.5, 0.5, 0.1102], ["Ir", "2h", 0.5, 0.5, 0.3112]], "relaxed_in": "r²SCAN", "starting_structure": "a calculated one from the Alexandria database"}, "ground_state": {"method": "r²SCAN", "program": "dft", "energy_above_hull_meV_per_atom": 36, "magnetic_order": "none"}, "notes_on_the_results": {"notes": ["The free electrons' plasma energy is 3.52 eV (4.0 across c and 2.4 along c). The plasmon is given for light polarised across c, where the crystal conducts best. That polarisation's ε₁ first rises through zero at 0.71 eV, but with an ε₂ of 25 that is too damped to count as a plasmon. The lowest zero that is sharp, or has little loss, is the plasmon at 12.90 eV.", "For light polarised across c, the ε₂ of the transitions between bands is already over 1 at 0.3 eV, the lowest energy that is looked at, so no onset is given. A clear window, in which it stays under 1 just above the plasmon, is looked for only where the plasmon lies under 5 eV.", "At 633 nm, depending on the polarisation, it reflects 57% across c and 49% along c, a contrast of 9 points by the unrounded values.", "The absorption of a small sphere of it in water has no strong, clear peak between 0.5 and 5 eV, but rises to 33 μm² per μm³ by 5 eV. The sphere's plasmon needs ε₁ near −3.5 and a small ε₂.", "From 0.72 eV to 1.47 eV, ε₁ is negative for one polarisation and positive for another, and that is the widest of several such stretches. But to count as hyperbolic it has to be larger in size than ε₂ in both, and no such range is 0.05 eV wide. Within that stretch it comes nearest at 1.16 eV, where ε is 22 + 29i across c and −21 + 25i along c."]}, "run_times": {"this_property": ["r²SCAN single point with independent-particle optics (10 atoms, 400 k-points, 170 bands, k·p interpolation between the k-points): 2.3 min on 4 vCPUs (AMD EPYC)."]}}